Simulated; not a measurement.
{"formula": "TiNiRhSn", "space_group": "I-4m2", "property": "electric field gradients and quadrupole couplings", "method": {"name": "r²SCAN", "program": "our DFT code", "known_error": "In our tests on 74 crystals, none a known magnet or with a U, 83 quadrupole couplings lay typically 10% from the measured ones, but small ones can be far off, and in four salts with nearly degenerate d orbitals Fe's Mössbauer splittings were mostly 1.6 to 3 times too large."}, "notes": ["The gradients are for atoms at rest. Vzz is the tensor's principal value of largest size. A coupling is the size of eQVzz/h, for the isotope's tabulated quadrupole moment Q (Stone, IAEA, INDC(NDS)-0833, 2021).", "Spin–orbit coupling is left out, which can move the gradients at and beside Sn. In our tests it moved some heavy elements' by next to nothing, and Bi's in Bi₂Se₃ by over half.", "The gradient at Ni is less sure than the known error says. In our repeats of gradients over 0.3 × 10²¹ V/m² that passed our other checks, our DFT code's and VASP's sizes differed by over a quarter at 17 of 48 sites of Ni and 12 of 44 of Ir, against 4% of all others.", "The gradients are those of the magnetic state, whose order, uneven filling of the orbitals or slight distortion can give a site a gradient or an asymmetry that the structure's symmetry forbids. Where it makes a site's atoms differ, the largest is given. An NQR line leaves out the hyperfine field of that order, which would split it.", "The remaining notes are on the crystal's structure and ground state.", "r²SCAN can give a metal moments that are too large, or that the real one lacks, and can choose the wrong order."], "caution": "Some of these results are doubtful; see the notes after them.", "structure": {"cell": {"a": 4.121, "c": 7.038}, "sites": [["Ti", "2a", 0, 0, 0], ["Ni", "2c", 0, 0.5, 0.25], ["Rh", "2d", 0, 0.5, 0.75], ["Sn", "2b", 0, 0, 0.5]], "relaxed_in": "r²SCAN", "starting_structure": "a calculated one from the Alexandria database"}, "values": {"sites": {"Ti": {"Vzz_1e21_V_per_m2": 1.05, "asymmetry": 0.0, "Vzz_axis": "along c", "isotope": "49Ti", "quadrupole_coupling_size_MHz": 6.25, "highest_NQR_line_MHz": 1.34}, "Ni": {"Vzz_1e21_V_per_m2": -4.22, "asymmetry": 0.0, "isotope": "61Ni", "quadrupole_coupling_size_MHz": 16.5, "highest_NQR_line_MHz": 8.26}, "Rh": {"Vzz_1e21_V_per_m2": -3.34, "asymmetry": 0.0}, "Sn": {"Vzz_1e21_V_per_m2": 7.44, "asymmetry": 0.0}}}, "ground_state": {"method": "r²SCAN", "program": "our DFT code", "energy_above_hull_meV_per_atom": 68, "magnetic_order": "ferromagnetic"}, "notes_on_the_results": {"notes": ["At Ni, Rh and Sn, a coarser mesh of k-points may change the gradient by up to a quarter, or by 0.04 × 10²¹ V/m² where it is small."]}, "run_times": {"this_property": ["Our DFT code, r²SCAN single point with electric field gradients, 2 runs (4 atoms, spin-polarised): 59 s (6,400 k-points) and 3.4 min (18,000 k-points) on 16 vCPUs (Intel Xeon)."]}}